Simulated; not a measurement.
{"formula": "C6H4MoN6O8Zn2", "space_group": "I-42m", "property": "effective masses", "method": {"name": "r²SCAN+rVV10 without spin–orbit coupling or phonons, as the bare bands' conductivity masses, averaged over each edge's carriers at 300 K", "program": "The DFT code and BoltzTraP2 26.3.1"}, "notes": ["A carrier's mass is the harmonic mean over directions.", "The distance to the next band is the least at one k-point, among the states within 0.1 eV of the edge.", "A density-of-states mass gives the effective density of states at 300 K, and can lie under the conductivity mass where a band isn't parabolic.", "Coordinates of k are in the reciprocal axes of the conventional cell.", "The remaining notes are on the crystal's structure and ground state.", "The gap in r²SCAN+rVV10 is typically 20 to 30% too narrow, by our tests."], "caution": "Some of these results are doubtful; see the notes after them.", "structure": {"cell": {"a": 13.577, "c": 9.349}, "sites": [["Zn", "8f", 0.3052, 0, 0], ["Mo", "4d", 0, 0.5, 0.25], ["C", "8i", 0.1655, 0.1655, 0.0029], ["C", "16j", 0.1621, 0.2345, 0.7986], ["O", "16j", 0.0424, 0.4017, 0.1433], ["O", "16j", 0.0744, 0.1881, 0.2034], ["N", "8i", 0.141, 0.141, 0.1456], ["N", "16j", 0.1188, 0.2357, 0.9294], ["H", "16j", 0.1392, 0.2842, 0.7149]], "relaxed_in": "r²SCAN+rVV10", "starting_structure": "a measured one from the Crystallography Open Database"}, "values": {"electron_mass_mₑ": 22, "electron_masses_by_direction_mₑ": {"in the ab plane": 22, "along c": 24}, "electron_density_of_states_mass_mₑ": 7.9, "effective_density_of_conduction_states_at_300_K_per_cm3": 5.6e+20, "conduction_bottom_at": "zone-boundary point k = (1, 0, 0)", "distance_to_the_next_conduction_band_eV": 0.05, "hole_mass_mₑ": 27, "hole_masses_by_direction_mₑ": {"in the ab plane": 42, "along c": 16}, "hole_density_of_states_mass_mₑ": 12, "effective_density_of_valence_states_at_300_K_per_cm3": 9.8e+20, "valence_top_at": "zone-boundary point k = (1, 0, 0)", "distance_to_the_next_valence_band_eV": 0.0}, "ground_state": {"method": "r²SCAN+rVV10", "program": "dft", "energy_above_hull_meV_per_atom": 407, "magnetic_order": "none"}, "notes_on_the_results": {"notes": ["The remaining notes are on the crystal's structure and ground state.", "The crystal's relaxation moved far from the starting structure.", "Its volume ends 7% smaller and its cell's c ends 7% shorter than in the measured structure from which it began."], "on_the_method": {"known_error": "We have no test on bands as narrow as its electrons' and holes', whose masses depend strongly on the functional, and whose real carriers often hop as small polarons."}}, "run_times": {"this_property": ["r²SCAN+rVV10 single point with band energies, 4 runs (54 atoms, 3×3×3 k-mesh): from 26 s (bands at 15 k-points) to 3.8 min (bands at 320 k-points) on 16 vCPUs (AMD EPYC), summing to 8.7 min.", "BoltzTraP2, band interpolation and Boltzmann transport (54 atoms, 8 bands, 23 irreducible k-points): 3 s on 4 vCPUs (AMD EPYC).", "Together these used 2.3 vCPU-hours."]}}